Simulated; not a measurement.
{"formula": "SrSiS3", "space_group": "C2/m", "property": "phonon spectrum", "method": {"name": "harmonic phonons by finite displacements in r²SCAN", "program": "Our DFT code for the forces and phonopy 4.13 for the interpolation, with our own scripts for the force constants and sums", "known_error": "In our tests of r²SCAN, 11 of 136 crystals with a measured structure had an imaginary mode, and in 7 crystals whose lowest mode was at 20i to 73i cm⁻¹, VASP's lay within 9 cm⁻¹ of it."}, "notes": ["The force constants are from frozen waves at 9 distinct wavevectors, on a superlattice that is at least 16 Å across.", "The LO–TO splitting is from Born charges and ε∞ found by perturbation theory in our DFT code with r²SCAN.", "The optical frequencies at Γ are without the shift of the longitudinal modes.", "The zone's boundary is listed only where a wave doubles the cell.", "The dispersion's lines are in the reciprocal axes of the conventional cell, and run from Γ up to the wave that doubles the primitive cell. A point with * is interpolated, which is least sure for the lowest branches, and can make a real mode imaginary. At ζ = 0 the longitudinal modes have their shift for that direction.", "A negative frequency is an imaginary one.", "Wavevectors q are in the reciprocal axes of the conventional cell.", "The remaining notes are on the crystal's structure and ground state.", "The gap in r²SCAN is typically 20 to 30% too narrow, by our tests."], "caution": "Some of these results are doubtful; see the notes after them.", "values": {"has_imaginary_modes": true, "most_imaginary_frequency_cm-1": -45, "most_imaginary_at": "q = (1, 0, 0)", "highest_frequency_cm-1": 643, "optical_frequencies_at_gamma_cm-1": [68, 77, 86, 87, 91, 110, 114, 133, 136, 159, 166, 188, 196, 198, 199, 229, 235, 257, 286, 394, 400, 418, 500, 514, 569, 589, 596], "highest_longitudinal_frequency_at_gamma_cm-1": 643, "frequencies_at_zone_boundary_cm-1": {"q = (1, 0, 0)": [-45, 44, 62, 75, 79, 87, 100, 112, 114, 115, 125, 141, 162, 182, 193, 196, 204, 207, 226, 236, 256, 286, 392, 399, 414, 502, 526, 572, 577, 633], "q = (1/2, 1/2, 1/2)": [31, 56, 63, 69, 83, 90, 104, 109, 110, 121, 123, 135, 152, 160, 163, 188, 204, 213, 225, 242, 266, 282, 396, 400, 416, 507, 523, 563, 588, 605], "q = (1, 0, 1/2)": [33, 35, 63, 80, 84, 93, 96, 106, 111, 114, 118, 128, 165, 175, 176, 196, 198, 212, 213, 240, 268, 289, 394, 395, 416, 502, 513, 576, 586, 603], "q = (1/2, 1/2, 0)": [36, 57, 58, 65, 76, 88, 92, 104, 107, 118, 132, 139, 152, 176, 179, 196, 205, 220, 226, 239, 254, 282, 394, 401, 415, 506, 533, 570, 597, 609], "q = (0, 0, 1/2)": [46, 57, 62, 71, 76, 86, 91, 98, 110, 129, 132, 137, 149, 159, 182, 195, 196, 200, 209, 241, 272, 284, 396, 400, 418, 504, 525, 559, 588, 607]}, "dispersion_cm-1": {"(ζ, 0, 0)": {"ζ = 0": [0, 0, 0, 68, 77, 87, 91, 110, 113, 121, 133, 159, 159, 166, 188, 196, 198, 199, 229, 235, 258, 286, 394, 400, 418, 500, 516, 569, 589, 634], "ζ = 1/2*": [-21, 37, 47, 68, 74, 89, 90, 108, 112, 125, 126, 151, 164, 174, 192, 194, 201, 203, 229, 235, 256, 286, 393, 400, 416, 509, 512, 574, 582, 633], "ζ = 1": [-45, 44, 62, 75, 79, 87, 100, 112, 114, 115, 125, 141, 162, 182, 193, 196, 204, 207, 226, 236, 256, 286, 392, 399, 414, 502, 526, 572, 577, 633]}, "(0, ζ, 0)": {"ζ = 0": [0, 0, 0, 68, 77, 87, 87, 91, 114, 133, 136, 142, 162, 166, 188, 196, 198, 212, 229, 235, 257, 286, 394, 401, 418, 514, 560, 569, 589, 596], "ζ = 1/2*": [26, 50, 55, 69, 77, 90, 95, 101, 104, 122, 133, 140, 149, 178, 182, 194, 203, 221, 226, 238, 253, 283, 394, 401, 415, 507, 541, 576, 583, 612], "ζ = 1": [-45, 44, 62, 75, 79, 87, 100, 112, 114, 115, 125, 141, 162, 182, 193, 196, 204, 207, 226, 236, 256, 286, 392, 399, 414, 502, 526, 572, 577, 633]}, "(0, 0, ζ)": {"ζ = 0": [0, 0, 0, 68, 77, 87, 87, 91, 110, 133, 134, 141, 159, 166, 188, 198, 199, 212, 229, 235, 259, 286, 394, 400, 418, 500, 523, 569, 589, 614], "ζ = 1/4*": [41, 42, 65, 68, 70, 83, 91, 94, 98, 129, 135, 141, 146, 165, 187, 194, 205, 206, 214, 238, 267, 285, 395, 399, 418, 503, 524, 564, 588, 611], "ζ = 1/2": [46, 57, 62, 71, 76, 86, 91, 98, 110, 129, 132, 137, 149, 159, 182, 195, 196, 200, 209, 241, 272, 284, 396, 400, 418, 504, 525, 559, 588, 607]}}, "density_of_states": {"bin_width_cm-1": 40, "percent_of_modes": [3, 11, 17, 11, 10, 12, 5, 3, 0, 5, 5, 0, 5, 2, 7, 3, 0], "percent_imaginary": 0.4}, "mean_frequency_cm-1": null, "zero_point_energy_meV_per_atom": null, "vibrational_entropy_J_per_K_mol_atoms": null, "isochoric_heat_capacity_J_per_K_mol_atoms": null}, "structure": {"cell": {"a": 11.305, "b": 8.831, "c": 4.744, "beta": 93.04}, "sites": [["Sr", "4i", 0.203, 0, 0.7487], ["Si", "4g", 0, 0.3315, 0], ["S", "4i", 0.4011, 0, 0.2268], ["S", "8j", 0.1263, 0.2081, 0.2345]], "relaxed_in": "r²SCAN", "starting_structure": "a calculated one from the Alexandria database"}, "ground_state": {"method": "r²SCAN", "program": "our DFT code", "energy_above_hull_meV_per_atom": 41, "magnetic_order": "none"}, "notes_on_the_results": {"notes": ["There are imaginary modes at 1 of the 9 wavevectors that were calculated. The lowest calculated mode is 45i cm⁻¹ at the zone-boundary point q = (1, 0, 0). It has 78% of its kinetic energy on S and 18% on Sr. S moves furthest. So the crystal would distort at 0 K, unless zero-point motion prevents it. Heat can make such a structure stable, which harmonic phonons can't show.", "The sums over the modes don't count as values, since they need every mode to be real. With every imaginary mode, which is 0.4% of all, taken as a real one of the same size, the sums over the zone give a mean frequency of 240 cm⁻¹, a zero-point energy of 44.6 meV per atom, and at 298 K an entropy of 30.3 and a heat capacity of 21.6 J/(K·mol of atoms). The lowest gap in the spectrum runs from 242 to 253 cm⁻¹."]}, "run_times": {"this_property": ["Our DFT code, r²SCAN single point, 19 runs (10 atoms, 96 k-points): 18 to 28 s each on 4 vCPUs (AMD EPYC), summing to 7.2 min.", "Our DFT code, r²SCAN single point, 91 runs: from 9 s (20 atoms, 48 k-points) to 33 s (40 atoms, 24 k-points) on 16 vCPUs (AMD EPYC), summing to 27 min.", "Our DFT code, r²SCAN DFPT permittivity and Born charges with their ground state (10 atoms, 45 k-points, further k-points of its own for the field's response): 16 s on 16 vCPUs (AMD EPYC).", "phonopy, phonon spectrum and thermal properties from given force constants (10 atoms): 6 s on 4 vCPUs (Intel Xeon).", "phonopy, phonon density of states from given force constants (10 atoms): 4 s on 4 vCPUs (Intel Xeon).", "phonopy, phonon dispersion from given force constants (10 atoms): 3 s on 4 vCPUs (Intel Xeon).", "Together these used 7.7 vCPU-hours."]}}